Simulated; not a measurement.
{"formula": "ZnWO4", "space_group": "P2/c", "property": "surface energy and band edges", "of": {"face": "(0 1 0)", "termination": "2 O, with Zn at 0.32 Å beneath it as cut"}, "method": {"name": "r²SCAN on a slab, with HSE06 for the band edges that are marked so", "program": "dft", "known_error": "In our tests on ten faces, ionisation energies were on average 0.4 eV off in HSE06 and 0.8 in r²SCAN, and up to 1.1 and 1.7 too low (MgO), and seven faces' affinities 0.3 and 0.4 eV off on average, and up to 0.9 and 1.2; the surface energy is untested."}, "notes": ["The cut breaks 17.4 Zn–O (2.21 Å) bonds per nm², for the two new faces together.", "The slab is bare and stoichiometric. A learned potential (PET-OMat) chose its cut and starting positions, from which r²SCAN relaxed it, with its middle held. A reconstruction may have been missed.", "The values leave out spin–orbit coupling.", "The remaining notes are on the crystal's structure and ground state.", "In a wide-gap oxide of Ti, V, Nb, Ta, Mo or W, the gap in r²SCAN is typically 0 to 15% below the measured edge of absorption, by our tests."], "caution": "The crystal's structure or ground state is in some doubt; see the notes after the results.", "structure": {"cell": {"a": 4.675, "b": 5.725, "c": 4.912, "beta": 90.57}, "sites": [["Zn", "2e", 0, 0.1797, 0.25], ["W", "2f", 0.5, 0.683, 0.25], ["O", "4g", 0.2438, 0.124, 0.5969], ["O", "4g", 0.2832, 0.394, 0.0635]], "relaxed_in": "r²SCAN", "starting_structure": "a measured one from the Crystallography Open Database", "slab": {"atoms": 36, "thickness_A": 17.2, "surface_cell": {"a": 4.67, "b": 4.91, "gamma": 90.6}}}, "values": {"surface_energy_J_per_m2": 0.47, "ionisation_energy_eV": 7.37, "electron_affinity_eV": 4.08, "ionisation_energy_hse06_eV": 8.16, "electron_affinity_hse06_eV": 3.75, "gap_at_face_eV": 3.29, "tensile_surface_stress_averaged_over_directions_N_per_m": 1.3, "outer_atoms_move_out_from_slab_middle_A": {"O": 0.02}}, "ground_state": {"method": "r²SCAN", "program": "dft", "energy_above_hull_meV_per_atom": 0, "magnetic_order": "none"}, "notes_on_the_results": {"notes": ["The remaining notes are on the crystal's structure and ground state.", "Learned potentials relaxed some other structures of this formula and put them higher, and DFT didn't calculate them, so one may still be lower."]}, "run_times": {"this_property": ["The learned potential PET-OMat, first guess at the structure, which DFT may not use (12 atoms): 7 s on 4 vCPUs (AMD EPYC).", "The learned potential PET-OMat, screening and relaxations of candidate slabs, 3 runs (at most 128 atoms): from 73 s (1 face) to 5.0 min (14 faces) on 16 vCPUs (Intel Xeon), summing to 8.1 min.", "r²SCAN relaxation in a fixed cell, 6 runs (cell with vacuum): from 23 s (24 atoms, 16 k-points, 6 steps) to 3.1 min (36 atoms, 12 k-points, 10 steps) on 16 vCPUs, summing to 11 min.", "r²SCAN single point, 7 runs: from 4 s (12 atoms, 5×5×5 k-mesh) to 16 s (24 atoms, 25 k-points, cell with vacuum) on 4 vCPUs (AMD EPYC), summing to 66 s.", "r²SCAN single point, 5 runs (cell with vacuum): from 12 s (36 atoms, 15 k-points) to 43 s (60 atoms, 15 k-points) on 16 vCPUs, summing to 2.2 min.", "r²SCAN single point with band energies, 3 runs (cell with vacuum): from 30 s (36 atoms, 25 k-points, bands at 38 k-points) to 2.4 min (60 atoms, 15 k-points, bands at 29 k-points) on 16 vCPUs, summing to 4.7 min.", "r²SCAN single point with band energies, 2 runs (12 atoms, bands at 1 k-point): 3 s (48 k-points) and 3 s (54 k-points) on 4 vCPUs (AMD EPYC).", "HSE06 single point with band energies (12 atoms, 48 k-points, bands at 5 k-points): 79 s on 16 vCPUs (Intel Xeon).", "HSE06 single point, 3 runs (cell with vacuum): from 86 s (24 atoms, 9 k-points) to 5.7 min (36 atoms, 6 k-points) on 16 vCPUs, summing to 12 min.", "Together these used 11 vCPU-hours.", "These runs were for 3 cuts of its faces together."]}}